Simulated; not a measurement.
{"formula": "TiH2", "space_group": "Fm-3m", "property": "relaxed structure and ground state", "method": {"name": "vdW-DF-cx", "program": "VASP 6.6.1", "in_general": "The crystal is relaxed with density functional theory in VASP, a plane-wave PAW code, using vdW-DF-cx, a nonlocal van der Waals functional, with spin. DFT starts from a learned potential's guess (PET-MAD or PET-OMat) where that lies near the starting structure, and from the starting structure too where the guess goes far. A few collinear magnetic orders are tried wherever a moment survives, and the relaxation keeps the starting symmetry unless such an order lowers it. All this is at 0 K, for perfectly ordered crystals, without zero-point energy, spin–orbit coupling or a Hubbard U. VASP gives the energies, forces and stresses, and our own optimiser moves the atoms and the cell, with the stress corrected for the finite cutoff."}, "structure": {"cell": {"a": 4.388}, "sites": [["Ti", "4a", 0, 0, 0], ["H", "8c", 0.25, 0.25, 0.25]], "relaxed_in": "vdW-DF-cx", "starting_structure": "a calculated one from the Materials Project", "before_relaxation": {"space_group": "Fm-3m", "cell": {"a": 4.409}, "sites": [["Ti", "4a", 0, 0, 0], ["H", "8c", 0.25, 0.25, 0.25]]}}, "values": {"volume_Å3_per_atom": 7.04, "density_g_per_cm3": 3.92, "formation_energy_eV_per_atom": -0.532, "band_gap_eV": 0.0, "magnetic_order": "none"}, "measured": ["Measured at an unlisted temperature, in space group I4/mmm: a = 3.193 Å and c = 4.267 Å (Yakel, Acta Crystallographica 11, 46, 1958; COD 2310984). That crystal had deuterium in place of hydrogen. The relaxed volume is 2.9% smaller. The relaxed crystal is more symmetric than the measured one: its cell's shape differs by strains of up to 3.8%."], "notes_on_the_results": {"notes": ["Relaxed TiH₂: space group Fm-3m, 3 atoms in the primitive cell, 7.04 Å³ per atom, 3.92 g/cm³", "Neighbours: Ti has 8 H at 1.90 Å and 12 Ti at 3.10 Å [TiH₈ cube]. H has 4 Ti at 1.90 Å.", "Formation energy: −0.532 eV per atom, from ω-Ti (space group P6/mmm; vdW-DF-cx puts this form 14 meV per atom lower than hcp Ti) and H₂ molecules.", "Magnetism: no moments. Weak ones appear on a coarse mesh of k-points, but not on the finest.", "Band gap (vdW-DF-cx): none, so it is a metal. The density of states at the Fermi level, averaged over about 0.1 eV, is 0.68 per eV per atom."]}, "run_times": {"this_calculation": ["The learned potential PET-MAD, first guess at the structure, which DFT may not use (3 atoms): 11 s on 4 vCPUs (AMD EPYC).", "VASP, vdW-DF-cx single point, 3 runs (3 atoms, light settings): from 15 s (6×6×6 k-mesh, spin-polarised) to 24 s (10×10×10 k-mesh, spin-polarised) on 16 vCPUs (AMD EPYC), summing to 55 s.", "The learned potential PET-OMat, finite-difference Hessian to precondition DFT's relaxation, 4 runs (3 atoms): 8 to 10 s each on 4 vCPUs (AMD EPYC), summing to 37 s.", "VASP, vdW-DF-cx relaxation, 4 runs (3 atoms, 3 steps): from 37 s (17×17×17 k-mesh) to 82 s (17×17×17 k-mesh, spin-polarised) on 16 vCPUs (AMD EPYC), summing to 4.3 min.", "VASP, vdW-DF-cx single point with band energies (3 atoms, 13×13×13 k-mesh, bands at 177 k-points): 17 s on 16 vCPUs (Intel Xeon).", "Together these used 91 vCPU-minutes."]}}